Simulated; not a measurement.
{"formula": "C14H14Cl2N2O4", "space_group": "P-1", "property": "orbital make-up of the electronic states", "method": {"name": "r²SCAN+rVV10, with Löwdin's projections of the states", "program": "our DFT code", "known_error": "In our tests on 61 crystals, our DFT code and VASP agreed within 0.05 eV on a centre and 1 point on a share nine times in ten, but another choice of orbitals often changes a share by 10 to 60% of itself, and typically moves a centre by 0.1 eV, or by 0.3 for an early metal's d and 0.7 for a metal's p."}, "notes": ["Our DFT code projects the states on free atoms' orbitals, made orthogonal by Löwdin's method, and our own script averages over energy, so counts and shares are approximate.", "A shell's centre is the mean energy of the middle 80% of its filled states, over all its element's atoms, and its marks are the means around their 10% and 90% points. Its count includes its share of the bonds, so a formally empty shell has one too.", "Energies are from the valence-band top, and states are counted down to −12 eV. A shell may have gaps between its marks, so its centre is a mean and needn't be a level. Weight in a distant band can pull a mark far out, and the centre too.", "The shares of the highest filled and the lowest empty state are means over any states that are degenerate with them. Those within 0.3 eV can differ, since a flatter band nearby can outweigh that state.", "The rest of the states lies in shells that aren't named, such as most elements' outer s, or in no orbital, as between the atoms.", "The remaining notes are on the crystal's structure and ground state.", "In a crystal of molecules, the gap in r²SCAN+rVV10 was typically 35 to 45% narrower than by G₀W₀ in our tests."], "caution": "Some of these results are doubtful; see the notes after them.", "structure": {"cell": {"a": 4.746, "b": 9.518, "c": 16.595, "alpha": 105.3, "beta": 96.33, "gamma": 92.22}, "sites": [["C", "2i", 0.0135, 0.1938, 0.3446], ["C", "2i", 0.0154, 0.8705, 0.8803], ["C", "2i", 0.0554, 0.2823, 0.496], ["C", "2i", 0.0165, 0.6956, 0.255], ["C", "2i", 0.1362, 0.2919, 0.4194], ["C", "2i", 0.1475, 0.2195, 0.2708], ["C", "2i", 0.1517, 0.8256, 0.5041], ["C", "2i", 0.1935, 0.9135, 0.6557], ["C", "2i", 0.2286, 0.6075, 0.2912], ["C", "2i", 0.2766, 0.9224, 0.5793], ["C", "2i", 0.3041, 0.3727, 0.3073], ["C", "2i", 0.3552, 0.3954, 0.4025], ["C", "2i", 0.4052, 0.7494, 0.9419], ["C", "2i", 0.4503, 0.245, 0.971], ["H", "2i", -0.1206, 0.6259, 0.2012], ["H", "2i", 0.1167, 0.2529, 0.6976], ["H", "2i", 0.1537, 0.3565, 0.5548], ["H", "2i", 0.1992, 0.7163, 0.8015], ["H", "2i", 0.1861, 0.9201, 1.0041], ["H", "2i", 0.218, 0.8344, 0.445], ["H", "2i", 0.2876, 0.9896, 0.7143], ["H", "2i", 0.3054, 0.1401, 0.2527], ["H", "2i", 0.339, 0.5094, 0.4361], ["H", "2i", 0.3468, 0.1367, 0.9404], ["H", "2i", 0.4384, 1.0054, 0.5785], ["H", "2i", 0.3902, 0.7326, 0.0675], ["H", "2i", 0.497, 0.3862, 0.2795], ["H", "2i", 0.4294, 0.6329, 0.5799], ["O", "2i", 0.1097, 0.4749, 0.2853], ["O", "2i", 0.1705, 0.0424, 0.103], ["O", "2i", 0.4537, 0.6619, 0.8775], ["O", "2i", 0.5301, 0.3511, 0.6782], ["N", "2i", 0.0508, 0.7911, 0.8031], ["N", "2i", 0.211, 0.853, 0.9457], ["Cl", "2i", 0.1929, 0.3747, 0.9741], ["Cl", "2i", 0.1906, 0.8348, 0.2215]], "relaxed_in": "r²SCAN+rVV10", "starting_structure": "a measured one from the Crystallography Open Database"}, "values": {"filled_shells": {"C 2p": {"electrons_per_atom": 2.6, "centre_eV": -5.02, "lower_mark_eV": -8.8, "upper_mark_eV": -1.2}, "H 1s": {"electrons_per_atom": 0.6, "centre_eV": -5.79, "lower_mark_eV": -9.7, "upper_mark_eV": -2.4}, "O 2p": {"electrons_per_atom": 4.5, "centre_eV": -3.81, "lower_mark_eV": -7.8, "upper_mark_eV": -1.3}, "N 2p": {"electrons_per_atom": 3.7, "centre_eV": -5.59, "lower_mark_eV": -10.3, "upper_mark_eV": -1.1}, "Cl 3p": {"electrons_per_atom": 5.1, "centre_eV": -2.68, "lower_mark_eV": -5.8, "upper_mark_eV": -1.4}}, "shares_within_0.3_eV_of_the_valence_band_top_percent": {"C 2p": 89, "H 1s": 6, "O 2p": 2, "N 2p": 2, "the rest": 1}, "shares_within_0.3_eV_of_the_conduction_band_bottom_percent": {"C 2p": 62, "O 2p": 20, "H 1s": 6, "N 2p": 5, "Cl 3p": 1, "the rest": 6}, "shares_of_the_highest_filled_state_percent": {"C 2p": 91, "H 1s": 6, "O 2p": 2, "N 2p": 1, "the rest": 1}, "shares_of_the_lowest_empty_state_percent": {"C 2p": 56, "O 2p": 26, "N 2p": 8, "H 1s": 6, "the rest": 4}}, "ground_state": {"method": "r²SCAN+rVV10", "program": "our DFT code", "energy_above_hull_meV_per_atom": 246, "magnetic_order": "none"}, "notes_on_the_results": {"notes": ["What a shell has below the lowest energy that is counted, as in the 2s bands of N, O and F, is left out, so its count can be short. That limit may run through a band here, so the marks and centres of N 2p may depend on it.", "The remaining notes are on the crystal's structure and ground state.", "The crystal's relaxation moved far from the starting structure.", "Its volume ends 7% smaller than in the measured structure from which it began. The calculation leaves out thermal and zero-point expansion."]}, "run_times": {"this_property": ["Our DFT code, r²SCAN+rVV10 single point with density of states (72 atoms, 54 k-points, 288-point k-mesh for the density of states): 6.2 min on 16 vCPUs (Intel Xeon)."]}}